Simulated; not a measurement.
{"formula": "Co4RhGa5", "space_group": "P4/mmm", "property": "magnetic moments under pressure", "method": {"name": "r²SCAN, from cells of slightly less and more volume with the shape and atoms relaxed, at 0 K", "program": "dft", "known_error": "In our tests of r²SCAN on three strongly magnetic metals, the net moment's fall with pressure was within 12% of the measured one in two of them, but three times too small in YFe₂, and in 29 crystals whose d ln m/d ln V was 1 or more, another meta-GGA found no magnetic order in half, and typically differed by a factor of two in the rest."}, "notes": ["The remaining notes are on the crystal's structure and ground state.", "r²SCAN puts the magnetic metals Cr, Fe and Co too low in energy beside many of their compounds, so one that has been made can seem unstable, most of all where that element is among its competing phases.", "r²SCAN can give a metal moments that are too large, or that the real one lacks, and can choose the wrong order."], "values": {"log_moment_slope_with_log_volume": 2.52, "hydrostatic_bulk_modulus_GPa": 189}, "structure": {"cell": {"a": 2.915, "c": 14.171}, "sites": [["Co", "2g", 0, 0, 0.2062], ["Co", "2g", 0, 0, 0.4019], ["Rh", "1a", 0, 0, 0], ["Ga", "1d", 0.5, 0.5, 0.5], ["Ga", "2h", 0.5, 0.5, 0.11], ["Ga", "2h", 0.5, 0.5, 0.3044]], "relaxed_in": "r²SCAN", "starting_structure": "a calculated one from the Alexandria database"}, "ground_state": {"method": "r²SCAN", "program": "dft", "energy_above_hull_meV_per_atom": 4, "magnetic_order": "antiferromagnetic"}, "notes_on_the_results": {"notes": ["With 2% less and more volume (steps of 0.02 in ln V), and the shape and atoms relaxed, in the same magnetic order, the pressure changes by +3.97 and −3.58 GPa, which is a bulk modulus of 189 GPa. Each 1% of volume changes a by 0.36% and c by 0.28%.", "The integral of the spin density's size, which is 0.36 μB per atom, changes by −4.84% when squeezed and by +5.25% when stretched, so d ln m/d ln V is 2.52."]}, "run_times": {"this_property": ["r²SCAN relaxation in a fixed cell, 5 runs (10 atoms, 864 k-points, spin-polarised): from 19 s (1 step) to 41 s (3 steps) on 16 vCPUs (AMD EPYC), summing to 2.8 min."]}}